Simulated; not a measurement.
{"formula": "Sc2ZrNiAu2Al3", "space_group": "Amm2", "property": "optical response and colour of a metal", "method": {"name": "r²SCAN", "program": "dft", "known_error": "In our tests on 21 metals, its reflectance near 633 nm missed the measured one by 4 percentage points in the median, but by 19 to 28 in copper, TiN and AuAl₂, and in an earlier test by 38 in VN."}, "notes": ["The spectrum is that of independent particles, without local fields or spin–orbit coupling. The free electrons' damping isn't calculated, but taken as 0.1 eV. The transitions between bands are smeared by 0.1 eV, and their lifetimes, which would smooth peaks and dips, are left out.", "A reflectance is a flat surface's at normal incidence, and the colour is that of its mirror reflection in daylight. They and ε are means over polarisations. The film is free-standing and has that mean ε, and the sunlight is AM1.5G. The sphere is far smaller than the wavelength, and a value for a range is a mean over photon energy.", "r²SCAN puts the filled d bands of Au too high, so any transitions from them begin too low, in a true metal by some tenths of an eV.", "The lowest plasmon is taken as the first energy at which ε₁ rises through zero with an ε₂ under 2, or under 5 if that zero is sharp. The strongest peak of energy loss can lie far higher. Over 8 eV ε₁ often grazes zero, so the plasmon can be many eV wide, and another zero could have counted. Its energy hasn't been tested against measurement."], "caution": "The crystal's structure or ground state is in some doubt; see the notes after the results.", "values": {"unscreened_plasma_energy_of_free_electrons_eV": 3.29, "least_unscreened_plasma_energy_over_polarisations_eV": 2.46, "polarisation_of_plasmon_and_onset": "along a", "lowest_plasmon_eV": 14.0, "interband_onset_eV": null, "reflectance_percent": {"450 nm": 52, "550 nm": 50, "633 nm": 54, "650 nm": 54}, "permittivity_at_633_nm": {"ε1": -0.16, "ε2": 20}, "interband_ε2": {"0.5 eV": 52, "0.75 eV": 36, "1 eV": 35, "1.25 eV": 31, "1.5 eV": 25, "2 eV": 19, "3 eV": 12, "5 eV": 8.5}, "plasmonic_quality_−ε1/ε2_at_633_nm": 0.01, "colour_CIELAB": {"L*": 77, "a*": 2, "b*": 0, "C*": 2}, "sunlight_absorbed_by_an_opaque_piece_percent": 43, "daylight_through_a_10_nm_film_percent": 25, "width_of_hyperbolic_range_eV": 0.0, "absorption_of_a_small_sphere_in_water_um2_per_um3": {"400 to 700 nm": 16, "700 to 1350 nm": 5.3}, "mean_interband_ε2_from_800_to_2500_nm": 35}, "structure": {"cell": {"a": 3.89, "b": 11.954, "c": 6.804}, "sites": [["Sc", "4d", 0, 0.1987, 0], ["Zr", "2a", 0, 0, 0.4019], ["Ni", "2a", 0, 0, 0.7998], ["Au", "4e", 0.5, 0.1687, 0.3017], ["Al", "2b", 0.5, 0, 0.0368], ["Al", "4e", 0.5, 0.116, 0.685]], "relaxed_in": "r²SCAN", "starting_structure": "a calculated one from the Open Quantum Materials Database"}, "ground_state": {"method": "r²SCAN", "program": "dft", "energy_above_hull_meV_per_atom": 8, "magnetic_order": "none"}, "notes_on_the_results": {"notes": ["The free electrons' plasma energy is 3.29 eV (4.5 along a, 2.5 along b and 2.6 along c). The plasmon is given for light polarised along a, where the crystal conducts best. That polarisation's ε₁ first rises through zero at 2.16 eV, but with an ε₂ of 13 that is too damped to count as a plasmon. The lowest zero that is sharp, or has little loss, is the plasmon at 14.00 eV.", "For light polarised along a, the ε₂ of the transitions between bands is already over 1 at 0.3 eV, the lowest energy that is looked at, so no onset is given. A clear window, in which it stays under 1 just above the plasmon, is looked for only where the plasmon lies under 5 eV.", "At 633 nm, by axis, ε is −3.1 + 15i along a, 3.2 + 21i along b and −0.60 + 23i along c. Depending on the polarisation, it reflects 54% along a, 52% along b and 56% along c, a contrast of 4 points.", "The absorption of a small sphere of it in water has no strong, clear peak between 0.5 and 5 eV, but rises to 58 μm² per μm³ by 5 eV. The sphere's plasmon needs ε₁ near −3.5 and a small ε₂.", "From 0.70 eV to 1.40 eV, ε₁ is negative for one polarisation and positive for another, and that is the widest of several such stretches. But to count as hyperbolic it has to be larger in size than ε₂ in both, and no such range is 0.05 eV wide. Within that stretch it comes nearest at 1.08 eV, where ε is −7.9 + 32i along a, 4.2 + 36i along b and 9.5 + 38i along c.", "The remaining notes are on the crystal's structure and ground state.", "Started from a learned potential's guess instead, DFT relaxes the crystal into another form, with space group Amm2 and 17.51 Å³ per atom, which is 4 meV per atom lower."]}, "run_times": {"this_property": ["r²SCAN single point with independent-particle optics (9 atoms, 420 k-points, 210-point k-mesh for the optics, 118 bands, k·p interpolation between the k-points): 96 s on 4 vCPUs (AMD EPYC)."]}}